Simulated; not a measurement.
{"formula": "CaRuO4F", "space_group": "C2/m", "property": "magnetic ground state among collinear orders", "method": {"name": "r²SCAN", "program": "dft", "known_error": "On insulators without a U in our tests, it told rightly whether a magnet has a net moment or is an antiferromagnet in 124 of 135, missed measured ordered moments by 0.4 μB on average, and gave an order to 9 of 22 that really have none. Its competing phases and elements may have used any of our builds. Put on one zero, their energies agreed within 0.13 meV per atom in nine of ten, but about one magnetic run in fifty ended in another state."}, "notes": ["The moments are spins alone, and a site's is that within a sphere whose radius is about 0.4 of its atom's shortest bond. That holds only a third to three quarters of a 4d or 5d ion's spin.", "A label such as O1 counts that element's sites, in the structure's order."], "caution": "Some of these results are doubtful; see the notes after them.", "structure": {"cell": {"a": 9.287, "b": 7.473, "c": 6.97, "beta": 104.52}, "sites": [["Ca", "4i", 0.1861, 0, 0.1093], ["Ru", "4i", 0.3532, 0, 0.7193], ["O", "4i", 0.2385, 0, 0.4872], ["O", "4i", 0.4596, 0, 0.2606], ["O", "8j", 0.187, 0.3191, 0.146], ["F", "4i", 0.0294, 0, 0.8221]], "relaxed_in": "r²SCAN", "starting_structure": "a calculated one from the Alexandria database"}, "values": {"magnetic_order": "antiferromagnetic", "kind_of_order_is_decided_in_this_method": true, "net_moment_μB_per_formula_unit": 0.0, "site_moments_μB": {"Ru": [0.36, -0.36], "O1": [0.06, -0.06], "O2": [0.05, -0.05], "O3": [0.12, -0.12]}, "list_of_orders": [{"order": "parallel spins", "energy_meV_per_magnetic_atom": 0}, {"order": "spins opposed in none of the Ru–Ru pairs at 4.03 Å, none at 4.73 Å and half at 5.00 Å", "energy_meV_per_magnetic_atom": 2.7}, {"order": "spins opposed in none of the Ru–Ru pairs at 4.03 Å, none at 4.73 Å and all at 5.00 Å", "energy_meV_per_magnetic_atom": 3.5}, {"order": "spins opposed in none of the Ru–Ru pairs at 4.03 Å, all at 4.73 Å and none at 5.00 Å", "energy_meV_per_magnetic_atom": 9.5}, {"order": "spins opposed in all of the Ru–Ru pairs at 4.03 Å, none at 4.73 Å and none at 5.00 Å", "energy_meV_per_magnetic_atom": 30}, {"order": "the ground state's order (spins opposed in all of the Ru–Ru pairs at 4.03 Å, all at 4.73 Å and all at 5.00 Å)", "energy_meV_per_magnetic_atom": 31}]}, "ground_state": {"method": "r²SCAN", "program": "dft", "energy_above_hull_meV_per_atom": 152}, "notes_on_the_results": {"notes": ["By their coarse meshes of k-points, the list's energies can be several meV off.", "Spins are opposed in all of the Ru–Ru pairs at 4.17 Å and in all at 4.58 Å. The spins form alternating (001) layers, 3.0 to 3.8 Å apart.", "This is the lowest state found from 13 collinear starts. The list's distances and energies, per Ru, are from rougher runs with fewer k-points, on the structure relaxed from parallel spins. With the two compared states relaxed and with the full k-points, this state lies 11.7 meV per Ru below parallel spins. The list leaves out further states, from +11.2 up.", "This order ends lower than in the list, after a relaxation that strains the crystal by up to 1.8% and shifts atoms by up to 0.10 Å.", "Without a U, the gap in r²SCAN of a compound with moments on an open d shell can be several times too narrow.", "The ground state leaves out spin–orbit coupling, which is strong on Ru, and can change or remove the moments, and with them the order and any gap."]}}